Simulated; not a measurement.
{"formula": "Pb2(CO3)Cl2", "space_group": "P4/mbm", "property": "refractive index and optical absorption", "method": {"name": "r²SCAN by independent particles, moved to HSE06's gap, without excitons, local fields, phonons or spin–orbit coupling", "program": "dft", "known_error": "In our tests on 54 crystals with direct gaps over 1.2 eV, it missed the refractive index measured below the gap by 3% on average, while Abbe numbers were about a quarter too high, and absorption near the edge was often only half the measured."}, "notes": ["If p, d or f levels of Pb form a band edge, spin–orbit coupling mixes them, which can brighten a weak or forbidden transition, though not one that parity forbids, and can shrink the spread between polarisations.", "The onsets share the error of HSE06's gap. In our tests on ten halides of Tl or Pb, HSE06 without spin–orbit coupling missed the measured gap by 0.3 eV on average, either way.", "In our tests on five halides of Tl or Pb, HSE06's gap with the coupling was 0.4 to 1.0 eV narrower than the measured one.", "The remaining notes are on the crystal's structure and ground state.", "The gap in r²SCAN is typically 20 to 30% too narrow, by our tests.", "With spin–orbit coupling a gap in r²SCAN is usually too narrow, so it needn't be nearer the real one than the gap without."], "caution": "Some of these results are doubtful; see the notes after them.", "structure": {"cell": {"a": 8.156, "c": 8.936}, "sites": [["Pb", "8k", 0.1656, 0.6656, 0.2587], ["C", "4g", 0.3222, 0.8222, 0], ["O", "4g", 0.2093, 0.7093, 0], ["O", "8k", 0.3725, 0.8725, 0.1276], ["Cl", "4e", 0, 0, 0.2412], ["Cl", "4h", 0.3516, 0.8516, 0.5]], "relaxed_in": "r²SCAN", "starting_structure": "a measured one from the Crystallography Open Database"}, "values": {"refractive_index_at_long_wavelengths": 2.07, "electronic_permittivity": 4.3, "refractive_index_at_589_nm": 2.14, "birefringence_at_long_wavelengths": 0.006, "birefringence_at_589_nm": 0.001, "abbe_number": 23, "onset_of_direct_absorption_at_1_per_μm_eV": 4.7, "onset_above_band_gap_eV": 0.37, "onset_of_direct_absorption_at_10_per_μm_eV": 4.98, "direct_absorption_at_589_nm_per_μm": 0, "efficiency_of_an_ideal_solar_cell_0.5_μm_thick_by_direct_absorption_percent": 0.0}, "measured": ["The measured refractive index is 2.143, for visible light polarised along c (quoted by Fleischer et al., U.S. Geological Survey Bulletin 1627, 1984).", "The measured refractive index is 2.116, for visible light polarised in the basal plane (quoted by Fleischer et al., U.S. Geological Survey Bulletin 1627, 1984).", "An index that is measured with visible or near-infrared light lies above its long-wavelength limit, and the more so the nearer the light is to the gap.", "Measured: refractive index 2.12 (phosgenite, at 589 nm, single listed index).", "Measured: refractive index 2.12 (phosgenite, at 589 nm, mean refractive index).", "Measured: size of the birefringence 0.028 (phosgenite, at 589 nm)."], "ground_state": {"method": "r²SCAN", "program": "dft", "energy_above_hull_meV_per_atom": 0, "magnetic_order": "none"}, "notes_on_the_results": {"notes": ["Every transition is moved up by 0.57 eV, which makes the least direct gap 4.33 eV, as in HSE06. That is also its band gap.", "The transition across r²SCAN's least direct gap, at Γ, is forbidden or nearly so: its Kane energy 2|p|²/m is under 0.01 eV. The first transition at that point whose mean Kane energy is 1 eV or more lies 0.41 eV higher.", "Direct absorption that is under 1 per μm, but can still matter in a thick piece, begins at the least direct gap of 4.33 eV.", "Some polarisation reaches 1 per μm at 4.67 eV, and at 4.88 eV all of them do, a spread of 0.20 eV. By axis, it is first reached at 4.67 eV across c and 4.88 eV along c.", "Up to 11 eV, the mean ε₂, smoothed, has a peak of 8.3 at 6.5 eV.", "Spin–orbit coupling, which is left out, narrows the least direct gap by 0.50 eV, and may move the onsets by as much."]}, "run_times": {"this_property": ["HSE06 single point with band energies (32 atoms, 3×3×3 k-mesh, bands at 5 k-points): 67 s on 16 vCPUs (AMD EPYC).", "r²SCAN single point with independent-particle optics, 2 runs (32 atoms, 36 k-points): 34 s (1 k-point for the optics, 63 empty bands) and 11 min (117 empty bands) on 4 vCPUs (AMD EPYC).", "Together these used 65 vCPU-minutes."]}}